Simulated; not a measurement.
{"formula": "Ni3Ir", "space_group": "Pmm2", "property": "plasma frequency and Fermi velocity", "method": {"name": "r²SCAN", "program": "The DFT code and BoltzTraP2 26.3.1", "known_error": "In our tests on 28 metals, its plasma frequencies missed the measured ones by 13% in the median and were mostly too high, most of all in the magnets Fe and FeSn, at 1.7 and 2.6 times the measured."}, "notes": ["BoltzTraP2 interpolated the bands from 1704 irreducible k-points. The sums over the Fermi surface are at 300 K, without spin–orbit coupling. The plasma frequency is Drude's, unscreened. All electrons are taken to have one mean free path λ, which isn't calculated. Correlations that make electrons heavier are left out.", "These are the figures of the magnetic order that is given, and can change much with that order.", "The remaining notes are on the crystal's structure and ground state.", "r²SCAN can give a metal moments that are too large, or that the real one lacks, and can choose the wrong order."], "structure": {"cell": {"a": 2.587, "b": 4.138, "c": 4.363}, "sites": [["Ni", "1a", 0, 0, 0], ["Ni", "1b", 0, 0.5, 0.328], ["Ni", "1c", 0.5, 0, 0.4915], ["Ir", "1d", 0.5, 0.5, 0.8295]], "relaxed_in": "r²SCAN", "starting_structure": "a calculated one from the Alexandria database"}, "values": {"plasma_frequency_eV": 5.32, "rms_fermi_velocity_1e5_m_per_s": 2.92, "resistivity_times_mean_free_path_1e-16_ohm_m2": 6.55, "lowest_plasma_frequency_eV": 4.55, "highest_plasma_frequency_eV": 6.21, "resistivity_times_mean_free_path_along_best_axis_1e-16_ohm_m2": 5.11, "resistivity_times_mean_free_path_along_worst_axis_1e-16_ohm_m2": 7.87, "spin_polarisation_of_current_percent": 37}, "ground_state": {"method": "r²SCAN", "program": "dft", "energy_above_hull_meV_per_atom": 59, "magnetic_order": "ferromagnetic"}, "notes_on_the_results": {"notes": ["The plasma frequency is 6.21 eV along a, 5.07 along c and 4.55 along b, with a root mean square of 5.32.", "The resistivity times λ is 5.11 × 10⁻¹⁶ Ω m² along a, 7.40 along c and 7.87 along b, with a harmonic mean of 6.55.", "The mean plasma frequency is 4.40 eV for the majority spin and 2.99 eV for the minority spin, which add in squares. In these sums the two spins have 0.28 and 1.21 states per eV and atom, with root-mean-square velocities of 5.59 and 1.82 × 10⁵ m/s. With one relaxation time, the current's spin polarisation is 37%, in favour of the majority spin.", "The remaining notes are on the crystal's structure and ground state.", "Another structure of this formula, one from Alexandria in space group Pnma, lies 44 meV per atom below the crystal."]}, "run_times": {"this_property": ["r²SCAN single point with band energies, 6 runs (4 atoms, 4,356 k-points, spin-polarised): from 18 s (bands at 252 k-points) to 63 s (bands at 684 k-points) on 16 vCPUs, summing to 3.4 min.", "BoltzTraP2, band interpolation and Boltzmann transport, 3 runs (4 atoms): from 26 s (14 bands, 252 irreducible k-points) to 43 s (16 bands, 1,704 irreducible k-points) on 4 vCPUs, summing to 97 s.", "Together these used 61 vCPU-minutes."]}}